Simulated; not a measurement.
{"formula": "LiCdInBr4", "space_group": "P2_1/m", "property": "orbital make-up of the electronic states", "method": {"name": "r²SCAN+rVV10, with Löwdin's projections of the states", "program": "our DFT code", "known_error": "In our tests on 61 crystals, our DFT code and VASP agreed within 0.05 eV on a centre and 1 point on a share nine times in ten, but another choice of orbitals often changes a share by 10 to 60% of itself, and typically moves a centre by 0.1 eV, or by 0.3 for an early metal's d and 0.7 for a metal's p."}, "notes": ["Our DFT code projects the states on free atoms' orbitals, made orthogonal by Löwdin's method, and our own script averages over energy, so counts and shares are approximate.", "A shell's centre is the mean energy of the middle 80% of its filled states, over all its element's atoms, and its marks are the means around their 10% and 90% points. Its count includes its share of the bonds, so a formally empty shell has one too.", "In our tests against measurement (in arXiv:1505.05245 and arXiv:2007.11150), r²SCAN put the d states of Zn and Cd 1.6 to 3.2 eV too high.", "Energies are from the valence-band top, and states are counted down to −17 eV. A shell may have gaps between its marks, so its centre is a mean and needn't be a level. Weight in a distant band can pull a mark far out, and the centre too.", "The shares of the highest filled and the lowest empty state are means over any states that are degenerate with them. Those within 0.3 eV can differ, since a flatter band nearby can outweigh that state.", "These states are calculated without spin–orbit coupling, which would split Br 4p and In 5p.", "The remaining notes are on the crystal's structure and ground state.", "The gap of a halide in r²SCAN+rVV10 is typically 25 to 35% too narrow, by our tests."], "caution": "Some of these results are doubtful; see the notes after them.", "structure": {"cell": {"a": 6.576, "b": 7.337, "c": 8.51, "beta": 100.07}, "sites": [["Li", "2e", 0.1687, 0.25, 0.3171], ["Cd", "2e", 0.6903, 0.25, 0.386], ["In", "2e", 0.3127, 0.25, 0.9331], ["Br", "2e", 0.0427, 0.25, 0.577], ["Br", "2e", 0.8535, 0.25, 0.1091], ["Br", "4f", 0.4146, -0.0062, 0.2829]], "relaxed_in": "r²SCAN+rVV10", "starting_structure": "a calculated one from the Alexandria database"}, "values": {"filled_shells": {"Cd 4d": {"electrons_per_atom": 10.0, "centre_eV": -7.89, "lower_mark_eV": -8.0, "upper_mark_eV": -7.8}, "In 5s": {"electrons_per_atom": 1.9, "centre_eV": -2.15, "lower_mark_eV": -4.2, "upper_mark_eV": -0.2}, "In 5p": {"electrons_per_atom": 0.8, "centre_eV": null, "lower_mark_eV": null, "upper_mark_eV": -1.5}, "Br 4p": {"electrons_per_atom": 5.6, "centre_eV": -2.03, "lower_mark_eV": -3.7, "upper_mark_eV": -1.0}}, "shares_within_0.3_eV_of_the_valence_band_top_percent": {"Br 4p": 57, "In 5s": 40, "the rest": 2}, "shares_within_0.3_eV_of_the_conduction_band_bottom_percent": {"In 5p": 21, "Br 4p": 20, "In 5s": 1, "the rest": 58}, "shares_of_the_highest_filled_state_percent": {"Br 4p": 58, "In 5s": 39, "Cd 4d": 1, "the rest": 1}, "shares_of_the_lowest_empty_state_percent": {"In 5p": 22, "Br 4p": 19, "In 5s": 1, "the rest": 59}}, "ground_state": {"method": "r²SCAN+rVV10", "program": "our DFT code", "energy_above_hull_meV_per_atom": 79, "magnetic_order": "none"}, "notes_on_the_results": {"notes": ["Part of In 5p lies far down, among the s bands, which pull its lower mark down to −14.4 eV, and can pull its centre too, which comes out at −4.43 eV, so neither is given as a value.", "The rest of the states lies in shells that aren't named, such as most elements' outer s, or in no orbital, as between the atoms. At the conduction-band bottom it is so large that the named shells are a poor description. Most metals' empty p shells aren't projected on, so their neighbours' counts and shares take in part of that weight.", "The remaining notes are on the crystal's structure and ground state.", "The crystal's relaxation moved far from the starting structure."]}, "run_times": {"this_property": ["Our DFT code, r²SCAN+rVV10 single point with density of states (14 atoms, 48 k-points, 504-point k-mesh for the density of states): 54 s on 16 vCPUs (Intel Xeon)."]}}